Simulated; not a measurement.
{"formula": "MnRuAs", "space_group": "P-62m", "property": "surface energy and work function", "of": {"face": "(1 1 -2 1)", "terminations": ["RuAs, with Mn at 0.45 Å beneath it as cut", "2 As, with 2 Mn at 0.23 Å beneath it as cut"]}, "method": {"name": "r²SCAN on a slab", "program": "dft", "known_error": "In our r²SCAN tests on four faces of Fe and Ni, work functions were 0.25 to 1.0 eV too low, and Fe's mean surface energy matched measurement; other magnets' are untested."}, "notes": ["The slab was started in the crystal's magnetic order, and no other was tried at the face.", "The surface stress is rough: in our test on one face of a metal, it went from 0.8 to 1.9 N/m with the mesh and the thickness.", "The moments are sizes, for each element's outermost atoms, however deep those lie. Each is within a sphere whose radius is about 0.4 of its atom's shortest bond, so a change in that bond at the face changes the value by that alone.", "The cut breaks 16.4 Mn–Ru (2.86 to 2.93 Å), 12.7 Mn–As (2.63 to 2.68 Å), 9.1 Ru–As (2.46 Å) and 3.6 Ru–Ru (2.90 Å) bonds per nm², for the two new faces together.", "The slab's two sides differ, so its energy and stress are their means, and any pair of numbers is in the order of the terminations.", "The slab is bare and stoichiometric. A learned potential (PET-OMat) chose its cut and starting positions, from which r²SCAN relaxed it, with its middle held. A reconstruction may have been missed, and no other thickness was tried.", "The remaining notes are on the crystal's structure and ground state.", "r²SCAN can give a metal moments that are too large, or that the real one lacks, and can choose the wrong order.", "r²SCAN's large moments on Mn made several metals' volumes over 5% too large in our tests."], "caution": "The crystal's structure or ground state is in some doubt; see the notes after the results.", "structure": {"cell": {"a": 6.518, "c": 3.611}, "sites": [["Mn", "3f", 0.4032, 0, 0], ["Ru", "3g", 0.743, 0, 0.5], ["As", "1a", 0, 0, 0], ["As", "2d", "1/3", "2/3", 0.5]], "relaxed_in": "r²SCAN", "starting_structure": "a measured one from the Crystallography Open Database", "slab": {"atoms": 45, "thickness_A": 12.1, "surface_cell": {"a": 7.45, "b": 7.45, "gamma": 98.5}}}, "values": {"mean_surface_energy_J_per_m2": 1.27, "work_function_eV": [4.57, 4.36], "mean_tensile_surface_stress_averaged_over_directions_N_per_m": 2.2, "outer_atoms_move_out_from_slab_middle_A": [{"As": 0.2, "Ru": -0.39}, {"As": 0.0}], "moment_within_spheres_of_topmost_atoms_μB": [{"Mn": 4.06}, {"Mn": 3.95}], "their_moment_within_spheres_in_the_crystal_μB": [{"Mn": 3.9}, {"Mn": 3.9}]}, "ground_state": {"method": "r²SCAN", "program": "dft", "energy_above_hull_meV_per_atom": 0, "magnetic_order": "ferromagnetic"}, "notes_on_the_results": {"notes": ["The remaining notes are on the crystal's structure and ground state.", "Learned potentials relaxed some other structures of this formula and put them higher, and DFT didn't calculate them, so one may still be lower."]}, "run_times": {"this_property": ["The learned potential PET-OMat, first guess at the structure, which DFT may not use (9 atoms): 8 s on 4 vCPUs (Intel Xeon).", "The learned potential PET-OMat, screening and relaxations of candidate slabs, 3 runs (at most 96 atoms): from 38 s (1 face) to 4.9 min (11 faces) on 16 vCPUs (AMD EPYC), summing to 7.1 min.", "r²SCAN relaxation in a fixed cell (45 atoms, 25 k-points, spin-polarised, cell with vacuum, 6 steps): 10 s on one H100 GPU.", "r²SCAN relaxation in a fixed cell, 2 runs (spin-polarised, cell with vacuum, 5 steps): 98 s (27 atoms, 36 k-points) and 2.1 min (18 atoms, 60 k-points) on 16 vCPUs (Intel Xeon).", "r²SCAN single point, 5 runs (spin-polarised): from 22 s (9 atoms, 1,458 k-points) to 6.2 min (45 atoms, 64 k-points, cell with vacuum) on 16 vCPUs (Intel Xeon), summing to 11 min.", "r²SCAN single point (9 atoms, 1,728 k-points, spin-polarised): 9.2 min on 4 vCPUs (Intel Xeon Platinum 8259CL).", "Together these used 6.5 vCPU-hours and 10 s of an H100.", "These runs were for 3 cuts of its faces together."]}}